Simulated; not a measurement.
{"formula": "HfCo", "space_group": "Pm-3m", "property": "relaxed structure and formation energy", "method": {"name": "r²SCAN", "program": "our DFT code", "known_error": "On magnetic metals in our tests, it missed measured formation enthalpies by 0.08 eV per atom and volumes by 2% on average."}, "notes": ["A learned potential took the relaxation's first steps, and DFT finished it. No distortion of lower symmetry was looked for, except any that an order of spins or orbitals brings, so the crystal may be unstable against one.", "The values with spin–orbit coupling rest on a further run, with no atom moved and the spins started along c. All the others leave it out. In our tests on six compounds, our DFT code and VASP differed by 0.01 eV per atom on average in the coupling's effect on the formation energy.", "The hull is built from a list of measured and predicted phases of these elements, in the same method. Most of those were relaxed by a learned potential and then loosely by DFT, which in a few left the potential's cell as it was.", "In our tests the cohesive energies of 22 transition metals missed by 0.4 eV per atom on average, and a compound carries its elements' errors in proportion.", "The states at the Fermi level are averaged over about 0.1 eV.", "The formation energy is relative to hcp Hf and ferromagnetic fcc Co (lower in r²SCAN than its usual form).", "r²SCAN puts the magnetic metals Cr, Fe and Co too low in energy beside many of their compounds, so one that has been made can seem unstable, most of all where that element is among its competing phases. In our tests, the formation energies of CoSb, Co₂P, Zr₂Co, HfCo₂, FeGe, FeSi and Cr₃Si lay about 0.1 to 0.2 eV per atom above measured ones, but those of Pt's alloys with Cr or Fe (CrPt₃, FePt, FePt₃ and Fe₃Pt) lay about as far below.", "r²SCAN can give a metal moments that are too large, or that the real one lacks, and can choose the wrong order."], "values": {"formation_energy_eV_per_atom": -0.412, "energy_above_hull_meV_per_atom": 0, "cohesive_energy_eV_per_atom": 5.96, "band_gap_eV": 0.0, "states_at_fermi_level_per_eV_per_atom": 0.38, "unenhanced_sommerfeld_coefficient_mJ_per_K2_per_mol_of_atoms": 0.89, "density_g_per_cm3": 12.39, "volume_Å3_per_atom": 15.91, "magnetic_order": "ferromagnetic", "kind_of_order_is_decided_in_this_method": true, "net_moment_μB_per_formula_unit": 0.97, "formation_energy_with_spin_orbit_eV_per_atom": -0.423, "band_gap_with_spin_orbit_eV": 0.0, "states_at_fermi_level_with_spin_orbit_per_eV_per_atom": 0.37, "dimensions_of_bonding": 3, "is_polar": false, "nearest_neighbours_Å": {"Hf–Co": 2.74}, "neighbours": {"Hf": "8 Co at 2.74 Å and 6 Hf at 3.17 Å", "Co": "8 Hf at 2.74 Å and 6 Co at 3.17 Å"}, "lowest_mixture_of_other_formulas": [{"formula": "HfCo2", "space_group": "Fd-3m", "share_of_atoms": 0.5, "formation_energy_eV_per_atom": -0.276, "structure_is_from": "the Materials Project"}, {"formula": "Hf2Co", "space_group": "I4/mcm", "share_of_atoms": 0.5, "formation_energy_eV_per_atom": -0.205, "structure_is_by_analogy": true}], "energy_above_that_mixture_meV_per_atom": -172}, "measured": ["Measured at an unlisted temperature: a = 3.164 Å (Journal of the Less-Common Metals 64, 277, 1979; COD 1525530). The relaxed volume is 0.5% larger.", "The measured enthalpy of formation is −0.444 eV per atom, by direct synthesis calorimetry, taken here to be of the form with space group Pm-3m (Guo and Kleppa, Journal of Alloys and Compounds, 1998).", "A measured enthalpy of formation is usually for about 298 K, and from the elements in their standard states. It includes zero-point motion and the heat that the compound and its elements take up from 0 K, which a calculated formation energy leaves out.", "Measured: formation enthalpy -95 kJ/mol, or -0.4923 eV/atom (experimental value quoted from Guo and Kleppa).", "Measured: formation enthalpy -95 kJ/mol (experimental value quoted from Guo and Kleppa).", "Measured: formation enthalpy -85.7 kJ/mol, or -0.444 eV per atom (by direct synthesis calorimetry).", "Measured: volume 15.84 Å³/atom (diffraction)."], "structure": {"cell": {"a": 3.169}, "sites": [["Hf", "1a", 0, 0, 0], ["Co", "1b", 0.5, 0.5, 0.5]], "relaxed_in": "r²SCAN", "before_relaxation": {"source": "a measured one from the Crystallography Open Database", "space_group": "Pm-3m", "cell": {"a": 3.164}, "sites": [["Hf", "1a", 0, 0, 0], ["Co", "1b", 0.5, 0.5, 0.5]]}}, "notes_on_the_results": {"notes": ["Learned potentials relaxed some other structures of this formula and put them higher, and DFT didn't calculate them. The nearest are in space groups Cmcm and Fd-3m, and are estimated to lie about 80 and 265 meV per atom higher.", "The relaxed crystal is itself among the listed phases, one from the Materials Project, and the Materials Project or the COD lists a sample in its space group."]}, "run_times": {"relaxation_and_ground_state": ["Our DFT code, r²SCAN single point, 10 runs: from 3 s (2 atoms, 250 k-points, spin-polarised) to 34 s (8 atoms, 676 k-points, spin-polarised) on 4 vCPUs, summing to 2.2 min.", "Our DFT code, r²SCAN single point (8 atoms, 864 k-points, spin-polarised, light settings): 11 s on 16 vCPUs (AMD EPYC).", "Our DFT code, r²SCAN relaxation, 2 runs (2 atoms, spin-polarised): 28 s (6,912 k-points, 4 steps) and 33 s (2,916 k-points, 5 steps) on 4 vCPUs (AMD EPYC).", "Our DFT code, r²SCAN relaxation, 2 runs (spin-polarised, 7 steps): 37 s (4 atoms, 3,150 k-points) and 49 s (8 atoms, 288 k-points) on 16 vCPUs (AMD EPYC).", "Our DFT code, r²SCAN single point with band energies (2 atoms, 6,912 k-points, bands at 231 k-points, spin-polarised): 15 s on 4 vCPUs (AMD EPYC).", "Our DFT code, r²SCAN single point with density of states (2 atoms, 4,394 k-points, spin-polarised): 24 s on 4 vCPUs (Intel Xeon).", "Our DFT code, r²SCAN+SOC single point with density of states (2 atoms, 4,394 k-points): 2.8 min on 4 vCPUs (Intel Xeon).", "Together these used 52 vCPU-minutes."]}}